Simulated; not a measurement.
{"formula": "LiLa2HO3", "space_group": "Immm", "property": "lattice thermal conductivity", "of": {"temperature_K": 600}, "method": {"name": "the phonons' Boltzmann equation with three-phonon, four-phonon and isotope scattering, and wave-like tunnelling between branches, on forces from r²SCAN", "program": "The DFT code, phono3py 4.13 and FourPhonon 1.3, with our own scripts for the force constants", "known_error": "In our tests near 300 K, some in PBEsol, crystals that were too anharmonic for this method or had imaginary modes came out at 0.3 to 4 times the measured value."}, "notes": ["The crystal is taken as perfectly ordered, and any mixing of its elements on one kind of site, as in a solid solution, would usually lower the conductivity, and greatly if their masses differ widely.", "Wavevectors q are in the reciprocal axes of the conventional cell.", "The remaining notes are on the crystal's structure and ground state.", "The gap in r²SCAN is typically 20 to 30% too narrow, by our tests."], "caution": "Some of these results are doubtful; see the notes after them.", "structure": {"cell": {"a": 3.569, "b": 3.77, "c": 12.906}, "sites": [["Li", "2a", 0, 0, 0], ["La", "4i", 0, 0, 0.3636], ["O", "2d", 0.5, 0, 0.5], ["O", "4i", 0, 0, 0.1768], ["H", "2b", 0, 0.5, 0.5]], "relaxed_in": "r²SCAN", "starting_structure": "a calculated one from the Materials Project"}, "values": {"conductivity_W_per_m_K": null}, "ground_state": {"method": "r²SCAN", "program": "dft", "energy_above_hull_meV_per_atom": 0, "magnetic_order": "none"}, "notes_on_the_results": {"notes": ["The conductivity isn't settled, since the calculation gives its phonons a mean width of 26.1% of their frequencies, counting none as over 100%, which is too wide for the method, whose limit is 8%. That width may be the method's error, since the crystal has stiff bonds, with phonons up to 1366 cm⁻¹, and where such bonds swing, as in a molecular ion, this method can overstate four-phonon scattering. Without four-phonon scattering, whose calculated rates are unsure once they are so high, the mean width would be 5.9%. The fitted force constants give no imaginary phonon.", "The solution itself came to 2.00 W/(m K), as a mean over directions. That and the figures below may be far off, and count as no values. In our tests, crystals that were too anharmonic mostly came out at 0.4 to 0.9 times their measured conductivities, but CuI at 4 times. The force constants were fitted to the forces in 148 randomly displaced supercells, with Born charges found by perturbation theory with r²SCAN.", "By direction, the solution came to 1.97 W/(m K) along a, 2.00 along b and 2.04 along c.", "The heat capacity is 3.02 MJ/(m³ K). In displacements as large as classical thermal motion's, the cubic forces are 18% of the harmonic ones. The strongest bonds set that figure, which says little of a loosely held atom. Over all the modes, most of which carry little heat, the phonons' widths are on average 26.1% of their frequencies, and would be 5.9% without four-phonon scattering. Four-phonon collisions make 34% of the scattering of those that carry the heat.", "Half of the heat is carried by phonons below 70 cm⁻¹, and nine tenths below 497, in a spectrum that reaches 1366 and whose widest gap runs from 1049 to 1347. Half is carried by free paths of over 5.4 nm, in modes that hold 0.70% of the heat capacity. Half is carried by phonons that are faster than 3.3 km/s, and half by those that live longer than 1.6 ps. These medians follow whichever modes still carry the heat, so more scattering can raise them.", "By frequency, in steps of 100 cm⁻¹ from zero, the shares of the heat are 58, 14, 4, 6, 9 and 5%, with 4% above 600. By branch, counted from the lowest at each wavevector, the first 6 carry 16, 27, 16, 2, 8 and 1%, and the other 15 together 29%.", "These are the 8 modes with the largest shares of the heat on this mesh of 1,950 wavevectors, each with its number of equivalent wavevectors, its frequency, speed and lifetime, and their joint share: branch 2 at q = (0, 1/13, 0), ×2, 26 cm⁻¹, 3.8 km/s, 46 ps, 4.6%; branch 2 at q = (0, 0, 1/5), ×2, 20 cm⁻¹, 3.7 km/s, 66 ps, 4.4%; branch 3 at q = (1/15, 0, 0), ×2, 40 cm⁻¹, 6.3 km/s, 12 ps, 3.1%; branch 1 at q = (1/15, 1/13, 0), ×4, 33 cm⁻¹, 3.5 km/s, 18 ps, 2.5%; branch 2 at q = (1/15, 1/13, 0), ×4, 36 cm⁻¹, 3.8 km/s, 16 ps, 2.5%; branch 3 at q = (1/15, 0, 1/5), ×4, 50 cm⁻¹, 6.0 km/s, 6.7 ps, 2.4%; branch 3 at q = (0, 0, 1/5), ×2, 32 cm⁻¹, 6.2 km/s, 12 ps, 2.4%; branch 1 at q = (0, 0, 1/5), ×2, 17 cm⁻¹, 3.2 km/s, 43 ps, 2.1%. The modes nearest Γ also stand for the longer waves that the mesh misses, so their shares, and those of the lowest frequencies, depend on the mesh. The four-phonon rates are sampled at random, so the lifetime and share of a mode that is scattered mostly that way can be far off.", "It would be 79% higher without four-phonon scattering, 1% higher with one isotope of each element, and the same by relaxation times, which treat every collision as resisting the flow. The rise without four-phonon scattering is more than those collisions' share suggests, partly since it rests on modes with little other scattering, which are sampled coarsely. Tunnelling between modes gives 27% of it, or 0.53 W/(m K), which is left out of the shares of the heat above. Our own correction for the longest sound waves, which phono3py's mesh samples poorly, gives 10% of the conductivity. In grains of 100 nm, whose walls scatter every phonon, it is 1.71 W/(m K), or 86% as much. That includes 0.54 W/(m K) of tunnelling, which was calculated again with the walls' scattering added to the modes' widths. Of the heat in those grains, tunnelling aside, half is carried below 111 cm⁻¹ and nine tenths below 515, and the lowest three branches carry 50%. Tunnelling isn't calculated again for the mean values without four-phonon scattering and with one isotope of each element, but is held at 0.53 W/(m K).", "By the fitted force constants, the lowest optical mode at Γ is 95 cm⁻¹, moving the atoms mostly along a, with 99% of its kinetic energy on La; and the lowest mode of the waves that double the cell, at the zone-boundary point q = (0, 0, 1), is 70 cm⁻¹, moving the atoms mostly along a, with 93% of its kinetic energy on La. A mode can be low because its atoms are heavy, so these shares needn't show which atom is held most loosely.", "At 600 K its phonons are strongly damped. Heat then also shifts their frequencies, which is left out, and can change the value by a third or more. The widths and the four-phonon share may be too high, and the conductivity too low, since the crystal has stiff bonds, with phonons up to 1366 cm⁻¹, and where such bonds swing, as in a molecular ion, this method can overstate four-phonon scattering. Hydrogen's zero-point motion is large, and its effect on the force constants is left out. In our test, r²SCAN gave LiH 1.5 times its measured conductivity, and NaH 3 times a pressed pellet's.", "A separate calculation of its harmonic spectrum, by frozen waves, found no imaginary mode at its own wavevectors."]}, "run_times": {"this_property": ["Drawing of randomly displaced supercells: 1 s on 4 vCPUs (Intel Xeon).", "r²SCAN single point, 152 runs: from 5 s (21 atoms, 12 k-points) to 30 s (35 atoms, 15 k-points) on 4 vCPUs (AMD EPYC), summing to 34 min.", "r²SCAN DFPT permittivity and Born charges with their ground state (7 atoms, 100 k-points, further k-points of its own for the field's response): 15 s on 4 vCPUs (AMD EPYC).", "phono3py and FourPhonon, phonon Boltzmann transport with three-phonon scattering and randomly sampled four-phonon processes, after a fit of force constants to given forces (7 atoms, 1,950 three-phonon q-points): 6.7 min on 16 vCPUs (Intel Xeon).", "Together these used 4.1 vCPU-hours."]}}